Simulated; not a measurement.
{"property": "capture of carriers at a defect's level", "host": "wurtzite GaN", "formula": "GaN", "space_group": "P6_3mc", "defect": "B on a site of Ga next to an interstitial N", "symbol": "B_Ga–N_i", "level": "(+3/+2)", "series": ["Capture at the levels of B_Ga–N_i in wurtzite GaN", "Capture at the (+3/+2) level of B_Ga in wurtzite GaN, alone and with a neighbouring defect", "Capture at the (+3/+2) level of N_i in wurtzite GaN, alone and with a neighbouring defect"], "method": "Every value is calculated by DFT, and not measured, in our plane-wave PAW DFT code. Each is under its method's name: the screened hybrid HSE06; DD-r²SCAN, which is r²SCAN with a share of 1/ε∞ = 0.184 of unscreened exact exchange; the middle-range hybrid HISS; or plain r²SCAN, whose gap is too narrow. The cell has 156 sites, on r²SCAN's lattice, with one mean-value k-point and smooth cutoffs centred on 480 eV (HSE06 and HISS) and 510 eV (DD-r²SCAN and r²SCAN). Each charge's start came from a search of many sites, shapes and spins in r²SCAN and HSE06, on an earlier build. HSE06 relaxed those starts. To find two states that a downhill path joins, one charge's structure is then given the other charge and relaxed. Each method relaxed both states at those spins, and followed each along the line through the minima, with closed shells kept unpolarised. Lower electronic states were searched for at both minima's structures, and not at the other points. The points take a looser SCF tolerance than the default, which moved a test's energy by under 0.2 meV. Where the carrier leaves its orbital on the defect, the difference of the two curves is extended as a straight line. Levels have Kumagai and Oba's correction (Phys. Rev. B 89, 195205), and count from that method's own band edges. The ions beyond the cell are added, as a second vibration that a point charge displaces, to the relaxation energies, Huang–Rhys factors, light, barriers and cross-sections. Cross-sections follow Alkauskas, Yan and Van de Walle (Phys. Rev. B 90, 075202), on each method's anharmonic curves. All take HSE06's electron–phonon coupling with the bands within 26 meV of the edge, uncorrected for the cell's charge, and a point charge's Sommerfeld factor at HSE06's harmonic mean mass. That analysis is by our own code. There is no spin–orbit coupling, dispersion term, vibrational entropy or narrowing of the gap by vibrations.", "lab_check": {"result": "This kind missed most of the marks that were set before it was compared with measurements. Only its levels passed. The figures are HSE06's, mostly for Si, Ge and GaN, and no gate oxide or silicon nitride was checked.", "levels": "Passed in HSE06 and DD-r²SCAN, and missed in the other two. 55 of 57 were found, and missed by 0.13 eV on average (10% of the gap), and by up to 0.67. DD-r²SCAN's missed by 0.13, HISS's by 0.18 and r²SCAN's by 0.28. Differences within a host missed by 0.14 eV, which is 90% of their mean size, though those over 0.2 eV had the right sign in 93% of pairs. The only three in oxides (Ga₂O₃ and ZnO) were all about 0.4 eV too shallow (34 to 71% of their depth). HSE06's gaps of GaN and AlN are 8% too narrow, and the other hybrids' 5 to 16% too wide. Oxides' gaps may be further off.", "relaxation_energies": "Missed. 20 were too large by 0.17 eV on average (53% of the measured mean), as an offset and not a factor, and the other hybrids' were larger still. In GaN about 0.07 eV of that comes from how the measured ones are defined. Changes within a host were good to 28%, and those over 0.1 eV had the right sign in 96% of pairs. Ten phonon energies were 37% too low, largely as they leave out the ions beyond the cell.", "light": "Missed. All 16 energies were too low, by 0.45 eV on average (17%; DD-r²SCAN's missed by 12% and HISS's by 11%) and by up to 1.3 in ZnO, though changes over 0.2 eV within a host all had the right sign. Ten widths in GaN were within 11% on average, but their order was unreliable.", "cross_sections": "Missed badly. 30 of 44 got a value. The 16 that release under three times their relaxation energy were off by a median factor of 10, and by up to 10⁵. The other 14 were off by a median factor of about 6,000, and by up to 10¹⁰ or more, nearly all too low, as were all 7 at attractive centres.", "barriers": "Missed. The cross-sections' own had a value for only 11, which missed by 0.02 eV on average, or as much as their size. Of the 16 classical barriers on the curves, 8 were under 0.1 eV, and the rest were 0.12 to 2.3 eV. So a high barrier or a small cross-section here doesn't show that the real capture is slow."}, "known_error": "A random sample, of 69 levels of 25 defects, was repeated in HSE06 in a cell about twice as large, at one k-point. In gaps over 2 eV the levels moved by 0.3% of the gap on average, the relaxation energies by 1.5% of their mean and the barriers by 5% of theirs. In narrower gaps those were 1.3%, 7% and 27%, the last mostly in a few cases. Cross-sections typically moved under twofold, but at worst by over 10⁵ (in Ge). By the later, fuller set of those repeats, about one in nine distances between the minima, and one in seven Huang–Rhys factors, moved by 10% or more. Searching 26 crossings in all coordinates changed their barriers by about 20% of their mean, and lowered 5 by over 0.1 eV. In a small cell, VASP's HSE06 repeated 172 sums of the two relaxation energies to 0.3% of their mean in the wider gaps, and to 0.5% in the narrower. In one more it ended in another electronic state, and was 55% higher. A barrier that rests on an extended curve is rough. Searching 61 defects again, with three times the random moves, found a lower state at 7 of their 183 stable charges (4%).", "definitions": "Q is the mass-weighted distance along the straight line from the higher charge's minimum (x = 0) to the lower's (x = 1). A charge's relaxation energy is its energy at the other's structure above its own minimum. Its phonon energy is from the cell's curvature along Q about that minimum, and its Huang–Rhys factor counts the phonons in its relaxation. A barrier on the curves is the least classical energy at which the two states meet, with the carrier at its band's edge. Tunnelling or a crossing off the line can make a real activation energy far lower, and a repulsive centre's field adds to it. Marcus's is (released − λ)²/4λ, for the mean relaxation energy λ, where the two are within twofold. A capture is inverted if it releases more than the final charge's relaxation energy. Light's energies are vertical ones, between the level and that band's edge. They're given where they lie in the gap and both charges keep the carrier on the defect, and don't show that it glows. A width is at half height, for a Gaussian. It takes one vibration along the line for all those in the cell, and so is narrower than they would give wherever soft and stiff ones both take part. A cross-section is for direct capture by many phonons alone, into one final structure, and is the coefficient over √(3kT/m), with the density-of-states mass. It leaves out capture through excited or hydrogen-like states, other vibrations, Auger capture and light, so a real one can be far larger. The carrier is taken to be in its band, though many oxides trap holes by themselves. A host's atom between the sites, with an empty site beside it, has sometimes just swung aside by about 1 Å, with its bonds whole. A small v is a vacancy.", "notes_with_values_in_HSE06_unless_they_name_another_method": ["Some of these results are doubtful; see the notes after them."], "band_gap_eV": {"HSE06": 3.21, "DD-r²SCAN": 3.69, "HISS": 4.06, "r²SCAN": 2.36}, "level_above_valence_band_eV": {"HSE06": 0.25, "DD-r²SCAN": 0.39, "HISS": 0.47, "r²SCAN": -0.2}, "distance_between_the_minima_u½Å": {"HSE06": 1.84, "DD-r²SCAN": 1.88, "HISS": 2.07, "r²SCAN": 1.63}, "longest_move_of_an_atom_Å": {"HSE06": 0.11, "DD-r²SCAN": 0.11, "HISS": 0.15, "r²SCAN": 0.09}, "part_of_each_relaxation_energy_from_ions_beyond_the_cell_eV": 0.14, "states": [{"charge": 3, "net_spin_μB": 0, "structure_in_HSE06": "One N lies 0.75 Å from a 4-fold site of Ga, with 2 N at 1.30 Å and 1 B at 1.48 Å. One B lies 0.73 Å from a 4-fold site of Ga, with 3 N at 1.45 to 1.48 Å. Those two atoms are 1.48 Å apart.", "relaxation_energy_eV": {"HSE06": 0.75, "DD-r²SCAN": 0.78, "HISS": 0.91, "r²SCAN": 0.56}, "phonon_energy_meV": {"HSE06": 41, "DD-r²SCAN": 41, "HISS": 40, "r²SCAN": 39}, "Huang_Rhys_factor": {"HSE06": 17.0, "DD-r²SCAN": 17.0, "HISS": 20.0, "r²SCAN": 12.0}}, {"charge": 2, "net_spin_μB": 1, "structure_in_HSE06": "One B lies 0.71 Å from a 4-fold site of Ga, with 3 N at 1.45 to 1.47 Å. Those two atoms are 1.45 Å apart.", "relaxation_energy_eV": {"HSE06": 0.81, "DD-r²SCAN": 0.85, "HISS": 0.95, "r²SCAN": 0.67}, "phonon_energy_meV": {"HSE06": 40, "DD-r²SCAN": 40, "HISS": 39, "r²SCAN": 40}, "Huang_Rhys_factor": {"HSE06": 18.0, "DD-r²SCAN": 19.0, "HISS": 22.0, "r²SCAN": 15.0}}], "electron_capture": {"reaction": "B_Ga–N_i(+3) + e⁻ → B_Ga–N_i(+2)", "centre": "attractive", "energy_released_eV": {"HSE06": 2.96, "DD-r²SCAN": 3.3, "HISS": 3.58, "r²SCAN": 2.56}, "barrier_rests_on_an_extended_curve_in": "DD-r²SCAN and HISS", "Marcus's_barrier_eV": {"HSE06": 1.51, "DD-r²SCAN": 1.9, "HISS": 1.9, "r²SCAN": 1.53}, "emitted_light_eV": {"HSE06": 2.14, "DD-r²SCAN": 2.45, "HISS": 2.63, "r²SCAN": 1.89}, "its_width_at_0_K_eV": {"HSE06": 0.48, "DD-r²SCAN": 0.48, "HISS": 0.5, "r²SCAN": 0.45}, "doubts_on_the_cross_section": "In HSE06 the capture releases over three times its relaxation energy, where one vibration gives far too little, and other routes usually take over. An attractive centre often captures much faster through its hydrogen-like states.", "direct_multiphonon_cross_section_at_300_K_cm²": {"HSE06": "under 1e-24", "DD-r²SCAN": "under 1e-24", "HISS": "under 1e-24", "r²SCAN": "under 1e-24"}, "in_HSE06": {"coupling_eV_per_u½Å": 0.0037, "coupling_taken_at": "B_Ga–N_i(+2)", "Sommerfeld_factor_at_300_K": 22.0}}, "hole_capture": {"reaction": "B_Ga–N_i(+2) + h⁺ → B_Ga–N_i(+3)", "centre": "repulsive", "energy_released_eV": {"HSE06": 0.25, "DD-r²SCAN": 0.39, "HISS": 0.47, "r²SCAN": -0.2}, "barrier_on_the_curves_eV": {"HSE06": 0.09, "DD-r²SCAN": 0.05, "HISS": 0.06}, "Marcus's_barrier_eV": {"HSE06": 0.09, "DD-r²SCAN": 0.05, "HISS": 0.06, "r²SCAN": 0.27}, "absorbed_light_that_frees_the_carrier_eV": {"HSE06": 1.07, "DD-r²SCAN": 1.24, "HISS": 1.42, "r²SCAN": 0.48}, "doubts_on_the_cross_section": "A point charge overstates the repulsion of so heavy or weakly screened a carrier.", "direct_multiphonon_cross_section_at_300_K_cm²": {"HSE06": 4.1e-21, "DD-r²SCAN": 1.9e-20, "HISS": 1.9e-20, "r²SCAN": "under 1e-24"}, "its_range_among_the_hybrids_in_decades": 0.7, "in_HSE06": {"coupling_eV_per_u½Å": 0.014, "coupling_taken_at": "B_Ga–N_i(+3)", "Sommerfeld_factor_at_300_K": 7.2e-05, "coefficient_at_300_K_cm³_per_s": 4.1e-14, "cross_section_cm²": {"150 K": 7.9e-23, "450 K": 2.8e-20}, "its_activation_energy_near_300_K_eV": 0.14}}, "agreement_between_methods": {"the_level_lies": {"in the gap's lower half": "HSE06, DD-r²SCAN and HISS", "outside the gap": "r²SCAN"}, "the_lower_barrier_on_the_curves_is": {"the hole's": "HSE06, DD-r²SCAN, HISS and r²SCAN"}, "the_electron's_capture_is": {"inverted": "HSE06, DD-r²SCAN, HISS and r²SCAN"}, "the_hole's_capture_is": {"not inverted": "HSE06, DD-r²SCAN, HISS and r²SCAN"}, "range_of_λ_among_the_hybrids_as_percent_of_its_mean": 17}, "atoms_in_HSE06": {"orbital_that_takes_the_carrier": "By Löwdin's projections at x = 0.5 and one k-point, which can make like atoms differ, it has 37% on N1 (mostly p), 14% on N2 (mostly p) and 14% on N3 (mostly p), and 4% on the half of the atoms that is furthest from the defect.", "bonds_and_near_distances_that_change_most_Å_from_+3_to_+2": ["Ga6–N2 2.492 → 2.323", "Ga5–N3 2.462 → 2.320", "Ga4–N2 2.102 → 2.010", "Ga3–N3 2.100 → 2.011", "Ga1–N3 2.088 → 2.001", "Ga2–N2 2.085 → 2.000"], "columns": "atom | place at x = 0, in Å from the defect's middle | move to x = 1, in Å | moments at x = 0 and 1, in μB | Bader charges likewise", "nearest_atoms": ["B1 | -0.53 0.30 0.42 | 0.02 -0.01 -0.01 | 0.00 0.02 | 2.26 2.26", "N1 | 0.53 -0.30 -0.42 | 0.00 -0.01 0.02 | 0.00 0.46 | -0.45 -0.59", "N2 | 0.30 -1.54 -0.74 | -0.03 -0.08 -0.01 | 0.00 0.12 | -0.84 -0.99", "N3 | 1.49 0.52 -0.75 | 0.05 0.05 -0.01 | 0.00 0.12 | -0.84 -0.99", "N4 | -0.22 0.12 1.83 | -0.01 0.01 0.01 | 0.00 0.02 | -1.91 -1.90", "N5 | -1.55 0.89 -0.42 | -0.01 0.01 0.01 | 0.00 0.02 | -1.91 -1.90", "Ga1 | 3.33 -0.12 0.00 | -0.05 0.03 -0.01 | 0.00 0.03 | 1.69 1.69", "Ga2 | 1.76 -2.83 0.00 | -0.05 0.03 -0.01 | 0.00 0.03 | 1.69 1.69", "Ga3 | 1.61 0.87 -2.81 | -0.01 0.00 0.07 | 0.00 0.03 | 1.69 1.69", "Ga4 | 0.04 -1.84 -2.81 | -0.01 0.01 0.07 | 0.00 0.03 | 1.69 1.69", "Ga5 | 1.54 2.85 0.03 | 0.00 -0.09 -0.03 | 0.00 0.01 | 1.65 1.66", "Ga6 | -1.72 -2.77 0.04 | 0.09 0.06 -0.04 | 0.00 0.01 | 1.65 1.66"]}, "curves_in_HSE06": {"columns": "x | Q in u½Å | the cell's energy in eV above its own minimum, of B_Ga–N_i(+3) | of B_Ga–N_i(+2). Brackets mark a point that the curve leaves out, as one charge's electrons are changing their state there or before it, and a dash one that wasn't obtained.", "points": ["-1.80 | -3.32 | 2.623 | (5.361)", "-1.36 | -2.50 | 1.419 | 3.855", "-0.91 | -1.69 | 0.617 | 2.514", "-0.46 | -0.86 | 0.152 | 1.452", "0.00 | 0.00 | 0.000 | 0.671", "0.25 | 0.46 | 0.041 | 0.376", "0.50 | 0.92 | 0.161 | 0.167", "0.75 | 1.38 | 0.352 | 0.042", "1.00 | 1.84 | 0.609 | 0.000", "1.46 | 2.69 | 1.219 | 0.140", "1.95 | 3.60 | (1.999) | 0.601", "2.45 | 4.51 | (2.871) | 1.404", "2.96 | 5.47 | – | 2.605"]}, "host_crystal": {"primitive_cell_Å": ["3.1839 0.0000 0.0000", "-1.5920 2.7574 0.0000", "0.0000 0.0000 5.1846"], "supercell_matrix": [[3, -1, 1], [-2, -3, 2], [1, -2, -2]], "nearest_image_Å": 12.6, "means_over_directions_in_r²SCAN": {"optical_permittivity": 5.43, "static_permittivity": 9.95, "mean_longitudinal_optical_phonon_meV": 91}, "masses_of_one_band_and_valley_in_HSE06": {"electron": {"density_of_states": 0.2, "harmonic_mean": 0.2}, "hole": {"density_of_states": 1.4, "harmonic_mean": 0.51}}}, "notes_on_the_results": {"notes_with_values_in_HSE06_unless_they_name_another_method": ["In r²SCAN the level lies outside the gap, so one of the two charges would give up its carrier to a band."]}, "run_times": ["HSE06 relaxation and search for lower electronic states in our DFT code, 3 runs (157 atoms): 20 to 24 s each on one H100.", "HSE06 in our DFT code: both charges' relaxations, the points of both curves, and the searches for lower electronic states (157 atoms): 201 s on one H100.", "HSE06 relaxation of the perfect supercell, and band edges in the primitive cell, in our DFT code (156 atoms): 19 s on one H200.", "HSE06 electron–phonon couplings with the band edges in our DFT code (157 atoms): 134 s on one H100.", "DD-r²SCAN in our DFT code: both charges' relaxations, the points of both curves, and the searches for lower electronic states (157 atoms): 260 s on one H100.", "DD-r²SCAN relaxation of the perfect supercell, and band edges in the primitive cell, in our DFT code (156 atoms): 17 s on one H200.", "HISS in our DFT code: both charges' relaxations, the points of both curves, and the searches for lower electronic states (157 atoms): 250 s on one H100.", "HISS relaxation of the perfect supercell, and band edges in the primitive cell, in our DFT code (156 atoms): 28 s on one H200.", "r²SCAN in our DFT code: both charges' relaxations, the points of both curves, and the searches for lower electronic states (157 atoms): 945 s on 32 vCPUs (AMD EPYC 9755).", "r²SCAN relaxation of the perfect supercell, and band edges in the primitive cell, in our DFT code (156 atoms): 12 s on one H200."]}